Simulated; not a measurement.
{"molecule": "MoCl4(NEt2)", "what": "The cross section and rate for the ionisation of tetrachloro(diethylamido)molybdenum by electrons, with its polarisability, in the gas", "formula": "C4H10Cl4MoN", "ligands": {"NEt2": "diethylamido"}, "about": "Each species is calculated as one molecule in vacuum, in its lowest form found. Molecules are chosen to fill series, and some have never been made.", "series": ["The ions of MoCl4X, in the gas"], "method": {"structure": "The lowest form found of the neutral, a doublet, from starts that the learned potential OrbMol-v2 proposed. It was relaxed in ωB97X-D3(BJ), in PySCF.", "cross_section": "The binary-encounter-Bethe (BEB) model of Kim and Rudd (Phys. Rev. A 50, 3954), a formula with no fitted constant, on the binding and kinetic energies of Hartree–Fock orbitals from PySCF 2.15.1. Those are in def2-TZVP. The level with the largest share (55%) of the orbital that ωB97X-D3(BJ)'s ion lacks is moved to ωB97M-V's vertical ionisation energy, as is any that lies above that, and the others keep Hartree–Fock's energies, which are often too deep. The rates depend strongly on those levels, so they're rougher than the peak. It's the total over all the ions that a collision gives, but leaves out excitation followed by autoionisation. Orbitals of like energies are listed together. Atoms beyond Ne have that basis uncontracted, and SBKJC core potentials, after Huo and Kim (Chem. Phys. Lett. 319, 576). Ionisation from those cores is left out.", "on_G₀W₀'s_levels": "The same sum, on ωB97X-D3(BJ)'s orbitals in that basis, with their binding energies from PySCF's G₀W₀ (density-fitted, by analytic continuation), and with no level moved. Each estimates a band of the photoelectron spectrum, without spin–orbit coupling, though beyond about 20 eV a real band often breaks up into satellites. Levels that DFT puts deeper than 40 eV only keep DFT's energies, and are marked so. A level's make-up is Löwdin's, in the free atoms' orbitals. Each spin has levels of its own, which only roughly stand for the ion's multiplets.", "dipole_and_polarisability": "ωB97M-V without its VV10 term, in PySCF, with all electrons in x2c-TZVPPall and diffuse functions. The polarisability is the electronic part alone, from the dipole in small static fields."}, "checks_against_measurements": ["On 1 measured peak cross section of a transition metal's compound, BEB on Hartree–Fock's levels is off by 0.30 Å² (2.0%), but that is too few to judge. BEB on G₀W₀'s levels is off by 9.7%.", "The rates, and the cross sections away from the peak, aren't checked.", "On 23 measured first photoelectron bands of transition metals' compounds (mostly closed shells), G₀W₀ is off by a mean of 0.25 eV (2.6%) and at most 0.7 eV, which passes the limit of 5% that was set beforehand. Their deeper levels aren't checked.", "On 16 measured polarisabilities (of hydrides, halides, three metallocenes and OsO4), ωB97M-V is off by a mean of 0.31 Å³ (3.6%), which passes the limit of 6% that was set beforehand, as do its trends. It had no case like this one, so this counts as unchecked."], "doubts": ["Some of these results are doubtful; see the notes after them."], "vertical_ionisation_energy_eV": {"ωB97M-V": 8.53, "PBE0-D3(BJ)": 8.22, "r²SCAN-D4": 7.86, "B2GP-PLYP-D3(BJ)": 7.83}, "Hartree–Fock_orbitals_[binding_eV,kinetic_eV,electrons]": [[10.5, 34.5, 1], [10.7, 25.8, 1], [10.7, 35.2, 1, "moved to the ionisation energy"], [11.1, 25.8, 1], [11.2, 33.7, 1], [11.4, 23.9, 2], [11.5, 26.0, 2], [11.7, 25.2, 2], [12.6, 24.3, 3], [12.9, 24.1, 2], [13.3, 23.9, 1], [13.8, 21.2, 1], [14.1, 27.6, 4], [14.4, 29.0, 2], [14.6, 38.3, 1], [15.0, 29.5, 2], [15.0, 35.9, 1], [15.4, 30.1, 3], [15.8, 36.2, 2], [15.9, 30.4, 2], [16.1, 28.0, 1], [16.2, 36.0, 1], [17.1, 32.3, 1], [17.7, 30.3, 3], [17.7, 32.1, 1], [18.7, 39.7, 1], [19.6, 30.3, 1], [20.5, 32.5, 3], [23.1, 39.5, 2], [25.6, 35.5, 2], [27.8, 40.1, 1], [28.1, 15.8, 4], [28.4, 39.2, 1], [29.1, 15.6, 4], [30.0, 37.4, 2], [34.6, 46.5, 1], [36.5, 52.4, 1], [51.3, 50.5, 1], [52.8, 50.1, 2], [55.9, 50.0, 3], [84.1, 33.2, 1], [86.9, 32.9, 1], [307.6, 435.9, 8], [427.3, 601.9, 2]], "BEB_cross_section_Å²": {"10 eV": 0.135, "12 eV": 0.729, "15 eV": 3.37, "20 eV": 9.58, "30 eV": 18.6, "50 eV": 26.3, "70 eV": 28.0, "100 eV": 27.3, "200 eV": 21.6, "500 eV": 12.6, "1000 eV": 7.64}, "its_peak": {"eV": 74, "Å²": 28.0}, "BEB_rate_coefficient_for_Maxwellian_electrons_m³_per_s": {"kT = 2 eV": {"value": 5.5e-16, "with_the_methods'_highest_and_lowest_ionisation_energies": [5.5e-16, 6.4e-16]}, "kT = 3 eV": {"value": 4.8e-15, "with_the_methods'_highest_and_lowest_ionisation_energies": [4.8e-15, 5.2e-15]}, "kT = 5 eV": {"value": 3.4e-14, "with_the_methods'_highest_and_lowest_ionisation_energies": [3.4e-14, 3.5e-14]}, "kT = 10 eV": {"value": 1.9e-13, "with_the_methods'_highest_and_lowest_ionisation_energies": [1.9e-13, 1.9e-13]}}, "on_G₀W₀'s_levels": {"G₀W₀_levels_[binding_eV,kinetic_eV,electrons,make-up]": [[8.7, 47.9, 1, "51% Cl 3p, 47% Mo 4d"], [10.0, 26.3, 1, "99% Cl 3p"], [10.0, 34.6, 2, "63% Cl 3p, 24% N 2p"], [10.3, 27.4, 1, "97% Cl 3p"], [10.7, 24.9, 2, "96% Cl 3p"], [10.7, 26.8, 3, "95% Cl 3p"], [10.9, 24.4, 1, "98% Cl 3p"], [11.7, 25.0, 2, "90% Cl 3p"], [11.9, 28.4, 4, "72% Cl 3p"], [12.8, 28.0, 2, "60% Cl 3p"], [13.0, 23.3, 1, "72% Cl 3p"], [13.0, 27.6, 2, "44% Cl 3p, 25% C 2p"], [13.2, 30.7, 3, "55% Cl 3p, 21% Mo 4d"], [13.6, 29.0, 3, "48% Cl 3p, 21% Mo 4d"], [13.6, 31.7, 1, "47% Cl 3p, 21% Mo 4d"], [13.8, 30.0, 2, "44% C 2p, 36% H 1s"], [14.1, 34.9, 2, "42% C 2p"], [14.3, 29.9, 3, "49% C 2p, 31% H 1s"], [14.6, 29.1, 1, "56% C 2p, 29% H 1s"], [15.7, 30.6, 3, "60% C 2p, 24% H 1s"], [15.8, 34.8, 3, "50% C 2p, 20% N 2p"], [17.5, 30.2, 2, "50% C 2p, 22% N 2p"], [17.9, 30.7, 2, "47% C 2p, 23% N 2p"], [20.1, 39.9, 2, "32% H 1s, 27% C 2s"], [22.2, 36.2, 2, "35% C 2s, 29% H 1s"], [23.7, 15.9, 4, "92% Cl 3s"], [24.1, 41.0, 2, "43% C 2s, 25% H 1s"], [24.6, 15.8, 4, "89% Cl 3s"], [25.6, 38.0, 2, "56% C 2s, 23% H 1s"], [29.1, 48.8, 2, "43% N 2s, 26% C 2s"], [47.7, 50.4, 2, "98% Mo 4p", "DFT's"], [48.9, 50.1, 4, "97% Mo 4p", "DFT's"], [75.7, 33.3, 2, "97% Mo 4s", "DFT's"], [281.1, 435.5, 8, "99% C 1s", "DFT's"], [394.6, 601.3, 2, "100% N 1s", "DFT's"]], "BEB_cross_section_Å²": {"10 eV": 0.096, "12 eV": 1.3, "15 eV": 5.23, "20 eV": 12.9, "30 eV": 23.4, "50 eV": 31.5, "70 eV": 33.0, "100 eV": 31.7, "200 eV": 24.8, "500 eV": 14.3, "1000 eV": 8.62}, "its_peak": {"eV": 70, "Å²": 33.0}, "BEB_rate_coefficient_for_Maxwellian_electrons_m³_per_s": {"kT = 2 eV": 8.2e-16, "kT = 3 eV": 6.9e-15, "kT = 5 eV": 4.6e-14, "kT = 10 eV": 2.4e-13}, "agreement": "Its first level, at 8.66 eV, is 2% above ωB97M-V's vertical ionisation energy. Its peak is 18% above that on Hartree–Fock's levels, and its rate at kT = 3 eV is 43% above theirs."}, "in_ωB97M-V": {"dipole_moment_D": 6.7, "mean_polarisability_Å³": 24.7}, "atoms_in_ωB97X-D3(BJ)_Å": "Mo 0.000 0.000 0.000; Cl 2.207 0.379 0.253; Cl 0.523 -2.187 -0.611; Cl -1.143 0.139 -1.937; Cl -0.297 2.297 0.255; C -2.063 -2.599 2.037; C -2.183 -1.238 1.364; N -0.942 -0.458 1.490; C -0.458 -0.049 2.817; C -1.438 0.890 3.507; H -1.197 -3.146 1.639; H -2.970 -3.187 1.832; H -1.960 -2.507 3.129; H -2.388 -1.362 0.291; H -3.006 -0.636 1.782; H -0.268 -0.961 3.406; H 0.512 0.450 2.676; H -2.383 0.385 3.756; H -1.652 1.757 2.865; H -0.994 1.254 4.446", "notes_on_the_results": {"doubts": ["ωB97M-V lies 0.32 eV outside the other functionals' range for the vertical ionisation energy, so the main value is unsure. In smaller compounds of transition metals where it did so, CCSD(T) usually lay towards the others."]}, "run_times": ["ωB97X-D3(BJ) relaxations of a neutral species, with its vibrations, and its single points in four functionals and with spin–orbit coupling, and its ions at that structure, its Hartree–Fock orbitals and its dipole in small fields, in PySCF (20 atoms): 3,662 s on 16 vCPUs (AMD EPYC).", "ωB97X-D3(BJ) single points of a neutral and its cation, with the neutral's Hartree–Fock orbitals and G0W0 levels, in PySCF (20 atoms): 475 s on 16 vCPUs (AMD EPYC)."]}